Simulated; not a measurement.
{"material": "CoSi₂ on BAs(110)", "family": "semiconductors under one contact", "design": {"semiconductor": "BAs", "face": "(110)", "contact": "CoSi2"}, "name": "CoSi₂ on BAs(110)", "semiconductor": "BAs", "semiconductor_face": "(110)", "contact": "CoSi2", "contact_structure": "fluorite type", "contact_space_group": "Fm-3m", "spin": "none, so any magnetic order is left out", "terminating_element": null, "segregated_element": null, "method": "Periodic cells of alternating semiconductor and contact, each with two interfaces and its own orientation of the contact, which takes the strain. The learned potential PET-MAD chose each cell's endings and arrangement. Our DFT code then relaxed all but the semiconductor's middle in r²SCAN (PAW, 480 eV). A barrier joins r²SCAN's Fermi level to the bulk's HSE06 band edges through the electrostatic potential in that middle, with spin–orbit coupling in the valence edge. It and the interface energy are means of the cell's two interfaces. The interface energy is against the bulk semiconductor and the strained contact, whose strain energy is the learned potential's, at the chemical potentials given, which are in the middle of any range that is left free, and against the pure element for any added atoms. That with no reservoir has each cell at the potentials that favour it least, of those that the two crystals allow. A relaxation has settled once its forces are under 0.12 eV/Å and the next step promises under 0.03 eV, or once they are under 0.35 eV/Å and two steps have gained under 0.03 eV.", "check_against_measurements": {"summary": "The calculated electron barriers were compared with 84 published values, for cleanly laid metals and a few silicides on 16 semiconductors, and their difference between two semiconductors under one contact was 0.42 eV off (root mean square), or 0.38 eV without two partly finished cases. Diamond, SiC, GaN and ZnO were then set aside, as their barriers had been 0.6 to 1.2 eV off in separate checks of changing the contact, and on the other eleven it was 0.30 eV off, against 0.58 eV for predicting none, with barriers that were 0.16 eV too low on average, and nearly 0.4 eV on ZnS, ZnTe and CdTe. The difference between two contacts on one III–V crystal was worse than predicting none, and so was that between two nitrides or other such compounds on Si or Ge. On Ge, counting a later comparison, six of the seven contacts that were calculated under 0.35 eV measure 0.49 to 0.60. The ordered alloys, InAs, GaSb, AlSb, AlP, BP, BAs, BeTe, CdSe, the polar faces of CdS, compound contacts on any of these but Si and Ge, hole barriers, interface energies and the effect of changing the face are unchecked.", "properties": {"electron barrier": {"bar": "missed, with an error in a change of 0.42 eV, against a bar of 0.40 and 1.50 for predicting no change, once two partly finished cases are counted", "least_change_taken_as_resolved": "0.45 eV"}}, "failed": {"a barrier's change between two contacts on one III–V crystal": "an error in a change of 0.22 eV, against a bar of 0.40 and 0.17 for predicting no change", "a barrier's change between two nitrides or other such compounds on Si or Ge": "an error in a change of 0.36 eV, against a bar of 0.40 and 0.26 for predicting no change"}}, "notes": ["arsenic's chemical potential is against its layers as r²SCAN relaxed them, which lie much further apart than in grey arsenic", "every interface is clean and at 0 K; the search lets the outer 3 to 4 Å of each crystal mix, which for a reactive metal can take up most or all of the contact, as that may be only 11 Å thick", "the search is short and can miss the lowest arrangement, and the barriers have no image lowering or band bending", "the k-mesh is shifted to leave out the zone's centre, so states at a band's very edge aren't sampled; a negative barrier means that the Fermi level lies in the band, and its size is rough", "VASP supplied the band edges' small steps from the k-mesh to the true extrema, and the spin–orbit shift"], "electron_barrier_eV": 1.44, "hole_barrier_eV": 0.32, "hse06_band_gap_eV": 1.76, "interface_energy_J_per_m2": 1.49, "interface_energy_with_no_reservoir_J_per_m2": 1.54, "values_are": "means over the cells", "cells_without_a_result": 0, "barrier_standard_error_eV": 0.1, "barrier_standard_error_is": "from the 0.14 eV by which such a contact's cells usually scatter", "chemical_potentials_against_the_elements_eV": {"B": -0.1, "As": -0.1, "Co": -0.62, "Si": -0.31}, "cells": [{"contact_face": "(110)", "contact_strains_percent": [4.0, 4.0], "area_angstrom2": 64.8, "formula": "As44B44Co24Si48", "electron_barrier_eV": 1.4, "hole_barrier_eV": 0.36, "interface_energy_J_per_m2": 1.4, "k_mesh": [4, 4, 1], "largest_force_eV_per_angstrom": 0.258, "relaxation_settled": true, "thickest_mixed_layer_angstrom": 0.0, "contact_atoms": 72, "contact_atoms_over_3.6_angstrom_from_the_semiconductors": 54, "structure_from_the_learned_potential": {"lattice_angstrom": [[6.769, 0.0, 0.0], [0.0, 9.573, 0.0], [-0.02, -0.011, 33.244]], "species": ["Si", "Si", "Si", "Si", "Si", "Si", "Co", "Co", "Co", "Si", "Si", "Si", "Si", "Co", "Si", "Co", "Si", "Co", "B", "B", "B", "B", "As", "As", "As", "As", "As", "As", "B", "As", "As", "B", "B", "B", "B", "As", "B", "As", "B", "As", "B", "As", "B", "As", "B", "As", "B", "As", "B", "As", "B", "As", "B", "As", "B", "As", "B", "As", "B", "As", "B", "As", "B", "As", "B", "As", "B", "As", "B", "As", "B", "As", "B", "As", "B", "As", "B", "As", "B", "As", "B", "As", "B", "As", "B", "As", "B", "As", "B", "As", "B", "B", "B", "As", "As", "B", "As", "As", "As", "As", "As", "As", "B", "B", "B", "B", "Co", "Si", "Co", "Si", "Co", "Si", "Si", "Si", "Si", "Co", "Co", "Co", "Si", "Si", "Si", "Si", "Si", "Si", "Co", "Co", "Co", "Si", "Si", "Si", "Si", "Si", "Si", "Co", "Co", "Co", "Si", "Si", "Si", "Si", "Si", "Si", "Co", "Co", "Co", "Si", "Si", "Si", "Si", "Si", "Si", "Co", "Co", "Co", "Si", "Si", "Si", "Si", "Si", "Si"], "cartesian_positions_angstrom": [[0.334, 8.467, -12.161], [0.404, 3.76, -12.165], [4.971, 6.985, -12.162], [4.821, 2.131, -12.128], [2.677, 0.571, -12.086], [2.636, 5.32, -12.096], [4.887, 9.324, -12.076], [0.404, 6.114, -12.078], [2.617, 2.96, -12.049], [6.192, 0.587, -10.536], [5.949, 5.139, -10.502], [1.356, 2.167, -10.433], [1.645, 7.048, -10.435], [3.899, 6.206, -10.356], [3.787, 3.816, -10.295], [1.441, 9.305, -10.286], [3.687, 8.509, -10.292], [5.951, 2.905, -10.255], [3.476, 0.008, -8.527], [6.629, 4.684, -8.506], [3.336, 4.728, -8.495], [0.09, 0.039, -8.474], [5.149, 1.33, -8.451], [1.595, 5.854, -8.413], [1.795, 1.212, -8.342], [4.986, 5.979, -8.315], [0.013, 8.37, -6.837], [3.388, 8.385, -6.811], [1.686, 7.156, -6.791], [6.757, 3.575, -6.772], [3.389, 3.592, -6.757], [5.077, 7.229, -6.731], [5.083, 2.412, -6.701], [1.705, 2.433, -6.683], [-0.001, -0.014, -5.101], [5.086, 5.995, -5.066], [0.01, 4.799, -5.084], [5.072, 1.178, -5.064], [3.372, -0.01, -5.088], [1.702, 5.993, -5.075], [3.393, 4.8, -5.074], [1.685, 1.188, -5.052], [1.692, 2.393, -3.384], [0.0, 8.376, -3.384], [1.692, 7.18, -3.384], [0.0, 3.59, -3.384], [5.077, 2.393, -3.384], [3.384, 8.376, -3.384], [5.077, 7.18, -3.384], [3.384, 3.59, -3.384], [3.384, 4.786, -1.692], [1.692, 1.197, -1.692], [3.384, 0.0, -1.692], [1.692, 5.983, -1.692], [0.0, 4.786, -1.692], [5.077, 1.197, -1.692], [0.0, 0.0, -1.692], [5.077, 5.983, -1.692], [5.077, 7.18, 0.0], [3.384, 3.59, 0.0], [5.077, 2.393, 0.0], [3.384, 8.376, 0.0], [1.692, 7.18, 0.0], [0.0, 3.59, 0.0], [1.692, 2.393, 0.0], [0.0, 8.376, 0.0], [0.0, 0.0, 1.692], [5.077, 5.983, 1.692], [0.0, 4.786, 1.692], [5.077, 1.197, 1.692], [3.384, 0.0, 1.692], [1.692, 5.983, 1.692], [3.384, 4.786, 1.692], [1.692, 1.197, 1.692], [1.692, 2.393, 3.384], [0.0, 8.376, 3.384], [1.692, 7.18, 3.384], [0.0, 3.59, 3.384], [5.077, 2.393, 3.384], [3.384, 8.376, 3.384], [5.077, 7.18, 3.384], [3.384, 3.59, 3.384], [3.391, 4.798, 5.085], [1.684, 1.177, 5.064], [3.38, -0.015, 5.1], [1.698, 5.993, 5.066], [0.005, 4.799, 5.074], [5.066, 1.187, 5.052], [-0.016, -0.012, 5.088], [5.083, 5.992, 5.076], [5.084, 2.428, 6.686], [1.693, 2.408, 6.701], [1.686, 7.225, 6.731], [-0.001, 3.588, 6.757], [3.366, 3.572, 6.77], [5.062, 7.154, 6.792], [-0.003, 8.382, 6.81], [3.391, 8.368, 6.833], [1.592, 5.974, 8.314], [5.172, 1.205, 8.346], [4.968, 5.848, 8.412], [1.758, 1.325, 8.45], [3.467, 0.034, 8.474], [6.708, 4.721, 8.493], [3.235, 4.678, 8.509], [0.088, 0.002, 8.526], [2.551, 2.899, 10.253], [0.286, 8.501, 10.289], [4.802, 9.297, 10.288], [0.387, 3.807, 10.295], [0.495, 6.195, 10.348], [5.01, 7.04, 10.434], [4.724, 2.157, 10.437], [2.546, 5.132, 10.502], [2.79, 0.581, 10.539], [5.985, 2.952, 12.049], [3.77, 6.106, 12.076], [1.483, 9.317, 12.075], [6.043, 0.562, 12.086], [6.004, 5.312, 12.093], [1.419, 2.123, 12.126], [1.567, 6.977, 12.157], [3.773, 3.753, 12.164], [3.699, 8.457, 12.163], [2.607, 2.928, 13.941], [4.883, 9.317, 13.917], [0.37, 6.12, 13.935], [2.572, 5.294, 13.936], [4.827, 2.095, 13.918], [0.316, 8.484, 13.931], [0.408, 3.769, 13.918], [2.665, 0.58, 13.929], [4.946, 6.951, 13.936], [5.996, 2.931, 15.724], [1.493, 9.313, 15.736], [3.753, 6.123, 15.736], [5.936, 5.272, 15.723], [1.413, 2.083, 15.728], [3.684, 8.471, 15.716], [3.816, 3.779, 15.726], [6.076, 0.587, 15.721], [1.572, 6.976, 15.724], [2.611, 2.93, 17.516], [4.877, 9.312, 17.505], [0.368, 6.123, 17.504], [2.551, 5.272, 17.518], [4.797, 2.083, 17.513], [0.299, 8.471, 17.526], [0.431, 3.779, 17.517], [2.69, 0.586, 17.523], [4.955, 6.975, 17.519], [5.989, 2.927, 19.299], [1.497, 9.315, 19.325], [3.753, 6.119, 19.305], [5.956, 5.293, 19.307], [1.441, 2.095, 19.325], [3.699, 8.483, 19.311], [3.789, 3.766, 19.326], [6.047, 0.579, 19.315], [1.558, 6.95, 19.307]]}, "structure_relaxed_in_r2scan": {"lattice_angstrom": [[6.769, 0.0, 0.0], [0.0, 9.573, 0.0], [-0.023, 0.032, 33.386]], "species": ["Si", "Si", "Si", "Si", "Si", "Si", "Co", "Co", "Co", "Si", "Si", "Si", "Si", "Co", "Si", "Co", "Si", "Co", "B", "B", "B", "B", "As", "As", "As", "As", "As", "As", "B", "As", "As", "B", "B", "B", "B", "As", "B", "As", "B", "As", "B", "As", "B", "As", "B", "As", "B", "As", "B", "As", "B", "As", "B", "As", "B", "As", "B", "As", "B", "As", "B", "As", "B", "As", "B", "As", "B", "As", "B", "As", "B", "As", "B", "As", "B", "As", "B", "As", "B", "As", "B", "As", "B", "As", "B", "As", "B", "As", "B", "As", "B", "B", "B", "As", "As", "B", "As", "As", "As", "As", "As", "As", "B", "B", "B", "B", "Co", "Si", "Co", "Si", "Co", "Si", "Si", "Si", "Si", "Co", "Co", "Co", "Si", "Si", "Si", "Si", "Si", "Si", "Co", "Co", "Co", "Si", "Si", "Si", "Si", "Si", "Si", "Co", "Co", "Co", "Si", "Si", "Si", "Si", "Si", "Si", "Co", "Co", "Co", "Si", "Si", "Si", "Si", "Si", "Si", "Co", "Co", "Co", "Si", "Si", "Si", "Si", "Si", "Si"], "cartesian_positions_angstrom": [[0.37, 8.416, -12.202], [0.373, 3.682, -12.185], [4.981, 6.914, -12.238], [4.82, 2.078, -12.165], [2.65, 0.506, -12.13], [2.675, 5.272, -12.132], [4.887, 9.259, -12.126], [0.418, 6.05, -12.122], [2.618, 2.917, -12.072], [6.17, 0.51, -10.557], [5.993, 5.045, -10.499], [1.328, 2.094, -10.472], [1.688, 6.994, -10.471], [3.956, 6.202, -10.435], [3.782, 3.804, -10.296], [1.422, 9.251, -10.333], [3.655, 8.496, -10.311], [5.899, 2.806, -10.299], [3.467, 0.002, -8.55], [6.633, 4.734, -8.492], [3.338, 4.696, -8.477], [0.082, 0.008, -8.512], [5.131, 1.315, -8.465], [1.61, 5.865, -8.416], [1.755, 1.218, -8.349], [4.969, 5.999, -8.345], [0.006, 8.371, -6.835], [3.382, 8.397, -6.812], [1.689, 7.165, -6.789], [6.75, 3.578, -6.782], [3.391, 3.583, -6.746], [5.066, 7.23, -6.733], [5.086, 2.403, -6.71], [1.705, 2.422, -6.693], [0.001, -0.014, -5.101], [5.08, 5.994, -5.071], [0.005, 4.795, -5.089], [5.074, 1.178, -5.069], [3.372, -0.005, -5.089], [1.697, 5.994, -5.08], [3.39, 4.797, -5.072], [1.683, 1.19, -5.054], [1.692, 2.393, -3.384], [0.0, 8.376, -3.384], [1.692, 7.18, -3.384], [0.0, 3.59, -3.384], [5.077, 2.393, -3.384], [3.384, 8.376, -3.384], [5.077, 7.18, -3.384], [3.384, 3.59, -3.384], [3.384, 4.786, -1.692], [1.692, 1.197, -1.692], [3.384, 0.0, -1.692], [1.692, 5.983, -1.692], [0.0, 4.786, -1.692], [5.077, 1.197, -1.692], [0.0, 0.0, -1.692], [5.077, 5.983, -1.692], [5.077, 7.18, 0.0], [3.384, 3.59, 0.0], [5.077, 2.393, 0.0], [3.384, 8.376, 0.0], [1.692, 7.18, 0.0], [0.0, 3.59, 0.0], [1.692, 2.393, 0.0], [0.0, 8.376, 0.0], [0.0, 0.0, 1.692], [5.077, 5.983, 1.692], [0.0, 4.786, 1.692], [5.077, 1.197, 1.692], [3.384, 0.0, 1.692], [1.692, 5.983, 1.692], [3.384, 4.786, 1.692], [1.692, 1.197, 1.692], [1.692, 2.393, 3.384], [0.0, 8.376, 3.384], [1.692, 7.18, 3.384], [0.0, 3.59, 3.384], [5.077, 2.393, 3.384], [3.384, 8.376, 3.384], [5.077, 7.18, 3.384], [3.384, 3.59, 3.384], [3.388, 4.796, 5.088], [1.688, 1.178, 5.066], [3.385, -0.013, 5.1], [1.694, 5.995, 5.069], [0.004, 4.799, 5.069], [5.066, 1.191, 5.053], [-0.014, -0.004, 5.087], [5.08, 5.995, 5.078], [5.087, 2.425, 6.69], [1.698, 2.407, 6.704], [1.68, 7.233, 6.73], [0.003, 3.585, 6.742], [3.363, 3.58, 6.778], [5.07, 7.166, 6.787], [-0.006, 8.398, 6.809], [3.388, 8.374, 6.834], [1.578, 6.0, 8.339], [5.138, 1.221, 8.343], [4.988, 5.866, 8.413], [1.744, 1.32, 8.455], [3.463, 0.014, 8.509], [6.716, 4.699, 8.471], [3.241, 4.731, 8.491], [0.083, 0.009, 8.54], [2.511, 2.826, 10.287], [0.255, 8.51, 10.302], [4.786, 9.261, 10.336], [0.389, 3.813, 10.29], [0.557, 6.214, 10.425], [5.058, 7.008, 10.462], [4.704, 2.107, 10.46], [2.593, 5.063, 10.494], [2.772, 0.531, 10.552], [5.989, 2.935, 12.062], [3.786, 6.068, 12.114], [1.486, 9.279, 12.118], [6.02, 0.525, 12.12], [6.043, 5.289, 12.122], [1.422, 2.099, 12.152], [1.58, 6.935, 12.225], [3.746, 3.7, 12.175], [3.735, 8.432, 12.196], [2.613, 2.882, 13.966], [4.883, 9.277, 13.973], [0.383, 6.095, 13.996], [2.616, 5.258, 13.974], [4.859, 2.066, 13.939], [0.332, 8.456, 13.972], [0.384, 3.727, 13.935], [2.649, 0.54, 13.962], [4.922, 6.908, 13.981], [5.994, 2.903, 15.773], [1.501, 9.292, 15.797], [3.759, 6.083, 15.822], [5.948, 5.224, 15.777], [1.446, 2.064, 15.783], [3.712, 8.437, 15.773], [3.779, 3.731, 15.781], [6.06, 0.564, 15.775], [1.56, 6.961, 15.776], [2.607, 2.904, 17.6], [4.884, 9.295, 17.574], [0.373, 6.086, 17.552], [2.561, 5.226, 17.598], [4.83, 2.067, 17.591], [0.328, 8.441, 17.6], [0.392, 3.733, 17.593], [2.672, 0.565, 17.599], [4.944, 6.964, 17.597], [5.992, 2.889, 19.408], [1.494, 9.286, 19.403], [3.763, 6.103, 19.377], [5.997, 5.266, 19.401], [1.469, 2.075, 19.436], [3.713, 8.465, 19.403], [3.763, 3.735, 19.438], [6.028, 0.547, 19.411], [1.533, 6.916, 19.393]]}}, {"contact_face": "(111)", "contact_strains_percent": [4.0, 1.9], "area_angstrom2": 64.8, "formula": "As48B46Co26Si50", "electron_barrier_eV": 1.47, "hole_barrier_eV": 0.29, "interface_energy_J_per_m2": 1.59, "k_mesh": [4, 4, 1], "largest_force_eV_per_angstrom": 0.102, "relaxation_settled": true, "thickest_mixed_layer_angstrom": 0.0, "contact_atoms": 76, "contact_atoms_over_3.6_angstrom_from_the_semiconductors": 53, "structure_from_the_learned_potential": {"lattice_angstrom": [[-6.769, 0.0, 0.0], [-3.384, -9.573, 0.0], [3.788, 2.939, 35.617]], "species": ["Si", "Si", "Si", "Si", "Si", "Si", "Si", "Si", "Si", "Si", "Co", "Co", "Co", "Co", "Co", "Si", "Si", "Si", "Si", "Si", "Co", "As", "As", "B", "As", "B", "B", "As", "As", "As", "B", "As", "B", "B", "As", "B", "B", "B", "As", "B", "As", "As", "B", "As", "B", "As", "B", "As", "B", "As", "B", "As", "B", "As", "B", "As", "B", "As", "B", "As", "B", "As", "B", "As", "B", "As", "B", "As", "B", "As", "B", "As", "B", "As", "B", "As", "B", "As", "B", "As", "B", "As", "B", "As", "B", "As", "B", "As", "B", "As", "B", "As", "B", "As", "B", "As", "B", "As", "B", "As", "B", "As", "As", "As", "B", "B", "B", "As", "As", "As", "B", "B", "B", "As", "As", "Si", "Si", "Si", "Si", "Si", "Co", "Co", "Co", "Co", "Co", "Si", "Si", "Si", "Si", "Si", "Si", "Si", "Si", "Si", "Si", "Co", "Co", "Co", "Co", "Co", "Si", "Si", "Si", "Si", "Si", "Si", "Si", "Si", "Si", "Si", "Co", "Co", "Co", "Co", "Co", "Si", "Si", "Si", "Si", "Si", "Si", "Si", "Si", "Si", "Si", "Co", "Co", "Co", "Co", "Co"], "cartesian_positions_angstrom": [[-3.899, -3.754, -15.121], [-3.896, -7.584, -15.075], [-7.136, -1.827, -14.892], [-7.09, -5.669, -14.786], [-7.094, -9.504, -14.785], [-4.601, -1.798, -13.332], [-7.792, -3.786, -13.205], [-4.658, -5.68, -13.407], [-4.643, -9.508, -13.347], [-7.759, -7.576, -13.166], [-3.35, -3.754, -13.023], [-3.305, -7.592, -12.968], [-6.816, -1.764, -12.638], [-6.766, -5.629, -12.362], [-6.844, -9.541, -12.301], [-2.466, -5.614, -12.142], [-2.263, -2.036, -12.08], [-9.145, -9.382, -11.969], [-5.426, -7.666, -11.907], [-5.417, -3.632, -11.863], [-8.362, -7.374, -10.845], [-3.53, -1.102, -10.138], [-6.677, -5.948, -10.076], [-1.803, -2.268, -10.09], [-6.75, -1.268, -10.116], [-5.119, -2.535, -10.091], [-5.047, -7.148, -10.023], [-3.351, -6.043, -9.999], [-8.456, -8.316, -8.596], [-1.709, -3.566, -8.502], [-10.124, -9.542, -8.463], [-5.07, -8.404, -8.442], [-6.802, -9.529, -8.425], [-6.783, -4.746, -8.428], [-5.055, -3.625, -8.4], [-3.35, -4.791, -8.397], [-8.462, -7.176, -6.813], [-1.69, -2.375, -6.788], [-6.75, -1.193, -6.783], [-5.075, -7.184, -6.763], [-6.778, -5.984, -6.769], [-3.391, -1.187, -6.765], [-5.066, -2.398, -6.741], [-3.374, -5.99, -6.734], [-6.772, -4.788, -5.075], [-8.458, -8.375, -5.102], [-3.38, -4.784, -5.062], [-5.076, -8.375, -5.071], [-3.384, 0.001, -5.072], [-5.076, -3.593, -5.062], [-6.766, 0.0, -5.081], [-1.689, -3.582, -5.086], [-5.077, -2.393, -3.384], [-6.769, -5.983, -3.384], [-1.692, -2.393, -3.384], [-3.384, -5.983, -3.384], [-5.077, -7.18, -3.384], [-3.384, -1.197, -3.384], [-8.461, -7.18, -3.384], [-6.769, -1.197, -3.384], [-3.384, 0.0, -1.692], [-5.077, -3.59, -1.692], [-6.769, 0.0, -1.692], [-1.692, -3.59, -1.692], [-3.384, -4.786, -1.692], [-5.077, -8.376, -1.692], [-6.769, -4.786, -1.692], [-8.461, -8.376, -1.692], [-5.077, -7.18, 0.0], [-3.384, -1.197, 0.0], [-8.461, -7.18, 0.0], [-6.769, -1.197, 0.0], [-1.692, -2.393, 0.0], [-3.384, -5.983, 0.0], [-5.077, -2.393, 0.0], [-6.769, -5.983, 0.0], [-3.384, -4.786, 1.692], [-5.077, -8.376, 1.692], [-6.769, -4.786, 1.692], [-8.461, -8.376, 1.692], [-6.769, 0.0, 1.692], [-1.692, -3.59, 1.692], [-3.384, 0.0, 1.692], [-5.077, -3.59, 1.692], [-1.692, -2.393, 3.384], [-3.384, -5.983, 3.384], [-5.077, -2.393, 3.384], [-6.769, -5.983, 3.384], [-8.461, -7.18, 3.384], [-6.769, -1.197, 3.384], [-5.077, -7.18, 3.384], [-3.384, -1.197, 3.384], [-6.762, 0.02, 5.041], [-1.669, -3.568, 5.116], [-3.378, -0.005, 5.075], [-5.09, -3.613, 5.066], [-6.793, -4.807, 5.066], [-8.47, -8.377, 5.037], [-3.391, -4.796, 5.122], [-5.077, -8.374, 5.098], [-5.059, -2.388, 6.712], [-6.866, -6.045, 6.738], [-3.338, -1.24, 6.744], [-6.636, -1.083, 6.759], [-8.583, -7.253, 6.763], [-5.143, -7.177, 6.812], [-1.592, -2.318, 6.837], [-3.443, -5.977, 6.87], [-8.787, -8.809, 8.198], [-5.175, -3.59, 8.386], [-3.539, -0.106, 8.398], [-6.771, -4.934, 8.414], [-3.372, -4.641, 8.463], [-1.604, -3.542, 8.534], [-5.553, -8.186, 8.592], [-6.538, -6.312, 10.085], [-3.114, -0.837, 10.268], [-3.036, -4.798, 10.44], [-9.54, -8.497, 10.472], [-6.079, -2.73, 10.498], [-1.734, -2.741, 10.782], [-5.093, -8.425, 10.846], [-5.2, -4.68, 11.429], [-8.554, -6.596, 11.291], [-5.19, -0.847, 11.409], [-0.694, -0.809, 11.471], [-3.869, -2.763, 11.795], [-7.258, -8.489, 11.784], [-7.455, -4.61, 11.665], [-4.06, -6.602, 11.67], [-1.342, -2.711, 13.182], [-4.706, -8.494, 13.203], [-4.522, -4.647, 13.482], [-7.903, -6.579, 13.416], [-4.517, -0.814, 13.486], [-6.81, -8.472, 14.077], [-3.39, -6.616, 13.882], [-6.796, -4.614, 13.879], [-3.436, -2.741, 14.077], [-0.061, -0.832, 13.763], [-2.282, -4.661, 14.737], [-5.719, -2.718, 14.742], [-2.27, -0.822, 14.731], [-9.099, -8.504, 14.729], [-5.669, -6.564, 14.741], [-6.818, -8.46, 16.345], [-3.433, -6.589, 16.252], [-6.833, -4.632, 16.256], [-3.441, -2.733, 16.346], [-0.066, -0.826, 16.219], [-2.294, -0.802, 17.01], [-9.081, -8.52, 16.996], [-5.665, -6.512, 17.003], [-2.321, -4.683, 17.006], [-5.687, -2.726, 17.021], [-7.926, -6.58, 17.71], [-4.542, -4.634, 17.797], [-1.17, -2.742, 17.667], [-4.54, -0.823, 17.778], [-4.542, -8.452, 17.718], [-2.328, -0.786, 19.279], [-9.045, -8.48, 19.274], [-5.666, -6.546, 19.288], [-2.339, -4.672, 19.288], [-5.664, -2.742, 19.294], [-1.209, -2.735, 19.934], [-4.574, -0.842, 20.184], [-4.53, -8.418, 20.021], [-7.942, -6.59, 20.01], [-4.564, -4.645, 20.253]]}, "structure_relaxed_in_r2scan": {"lattice_angstrom": [[-6.769, 0.0, 0.0], [-3.384, -9.573, 0.0], [3.695, 3.052, 35.624]], "species": ["Si", "Si", "Si", "Si", "Si", "Si", "Si", "Si", "Si", "Si", "Co", "Co", "Co", "Co", "Co", "Si", "Si", "Si", "Si", "Si", "Co", "As", "As", "B", "As", "B", "B", "As", "As", "As", "B", "As", "B", "B", "As", "B", "B", "B", "As", "B", "As", "As", "B", "As", "B", "As", "B", "As", "B", "As", "B", "As", "B", "As", "B", "As", "B", "As", "B", "As", "B", "As", "B", "As", "B", "As", "B", "As", "B", "As", "B", "As", "B", "As", "B", "As", "B", "As", "B", "As", "B", "As", "B", "As", "B", "As", "B", "As", "B", "As", "B", "As", "B", "As", "B", "As", "B", "As", "B", "As", "B", "As", "As", "As", "B", "B", "B", "As", "As", "As", "B", "B", "B", "As", "As", "Si", "Si", "Si", "Si", "Si", "Co", "Co", "Co", "Co", "Co", "Si", "Si", "Si", "Si", "Si", "Si", "Si", "Si", "Si", "Si", "Co", "Co", "Co", "Co", "Co", "Si", "Si", "Si", "Si", "Si", "Si", "Si", "Si", "Si", "Si", "Co", "Co", "Co", "Co", "Co", "Si", "Si", "Si", "Si", "Si", "Si", "Si", "Si", "Si", "Si", "Co", "Co", "Co", "Co", "Co"], "cartesian_positions_angstrom": [[-3.814, -3.878, -15.067], [-3.861, -7.691, -15.111], [-7.152, -1.939, -15.004], [-7.064, -5.783, -14.798], [-7.064, -9.607, -14.784], [-4.518, -1.905, -13.31], [-7.808, -3.905, -13.29], [-4.68, -5.801, -13.401], [-4.677, -9.623, -13.387], [-7.762, -7.697, -13.17], [-3.384, -3.893, -12.925], [-3.3, -7.716, -13.009], [-6.779, -1.879, -12.832], [-6.784, -5.746, -12.38], [-6.821, -9.632, -12.318], [-2.415, -5.758, -12.206], [-2.192, -2.114, -12.126], [-9.156, -9.483, -11.95], [-5.375, -7.773, -11.913], [-5.504, -3.701, -11.897], [-8.342, -7.422, -10.856], [-3.52, -1.144, -10.134], [-6.678, -5.992, -10.085], [-1.78, -2.262, -10.149], [-6.747, -1.21, -10.068], [-5.155, -2.544, -10.13], [-5.039, -7.183, -10.04], [-3.342, -6.076, -10.044], [-8.47, -8.317, -8.559], [-1.692, -3.564, -8.52], [-10.12, -9.552, -8.424], [-5.075, -8.419, -8.429], [-6.821, -9.545, -8.44], [-6.784, -4.774, -8.445], [-5.062, -3.638, -8.426], [-3.337, -4.802, -8.438], [-8.463, -7.173, -6.805], [-1.689, -2.384, -6.799], [-6.755, -1.198, -6.765], [-5.077, -7.184, -6.765], [-6.778, -5.985, -6.762], [-3.39, -1.195, -6.767], [-5.067, -2.405, -6.755], [-3.375, -5.984, -6.745], [-6.771, -4.784, -5.075], [-8.461, -8.376, -5.095], [-3.383, -4.782, -5.065], [-5.075, -8.377, -5.071], [-3.385, 0.001, -5.076], [-5.075, -3.592, -5.068], [-6.765, -0.004, -5.075], [-1.692, -3.583, -5.09], [-5.077, -2.393, -3.384], [-6.769, -5.983, -3.384], [-1.692, -2.393, -3.384], [-3.384, -5.983, -3.384], [-5.077, -7.18, -3.384], [-3.384, -1.197, -3.384], [-8.461, -7.18, -3.384], [-6.769, -1.197, -3.384], [-3.384, 0.0, -1.692], [-5.077, -3.59, -1.692], [-6.769, 0.0, -1.692], [-1.692, -3.59, -1.692], [-3.384, -4.786, -1.692], [-5.077, -8.376, -1.692], [-6.769, -4.786, -1.692], [-8.461, -8.376, -1.692], [-5.077, -7.18, 0.0], [-3.384, -1.197, 0.0], [-8.461, -7.18, 0.0], [-6.769, -1.197, 0.0], [-1.692, -2.393, 0.0], [-3.384, -5.983, 0.0], [-5.077, -2.393, 0.0], [-6.769, -5.983, 0.0], [-3.384, -4.786, 1.692], [-5.077, -8.376, 1.692], [-6.769, -4.786, 1.692], [-8.461, -8.376, 1.692], [-6.769, 0.0, 1.692], [-1.692, -3.59, 1.692], [-3.384, 0.0, 1.692], [-5.077, -3.59, 1.692], [-1.692, -2.393, 3.384], [-3.384, -5.983, 3.384], [-5.077, -2.393, 3.384], [-6.769, -5.983, 3.384], [-8.461, -7.18, 3.384], [-6.769, -1.197, 3.384], [-5.077, -7.18, 3.384], [-3.384, -1.197, 3.384], [-6.762, 0.01, 5.047], [-1.674, -3.565, 5.109], [-3.381, -0.007, 5.078], [-5.087, -3.604, 5.075], [-6.794, -4.8, 5.065], [-8.473, -8.38, 5.045], [-3.388, -4.791, 5.117], [-5.074, -8.379, 5.098], [-5.074, -2.383, 6.733], [-6.842, -6.041, 6.726], [-3.348, -1.234, 6.756], [-6.659, -1.09, 6.767], [-8.558, -7.251, 6.777], [-5.122, -7.18, 6.805], [-1.602, -2.324, 6.83], [-3.427, -5.982, 6.85], [-8.744, -8.764, 8.24], [-5.159, -3.602, 8.406], [-3.528, -0.095, 8.427], [-6.761, -4.922, 8.399], [-3.353, -4.671, 8.469], [-1.609, -3.552, 8.501], [-5.516, -8.169, 8.611], [-6.55, -6.297, 10.032], [-3.144, -0.869, 10.271], [-3.027, -4.836, 10.452], [-9.528, -8.546, 10.502], [-6.096, -2.748, 10.525], [-1.742, -2.755, 10.778], [-5.071, -8.474, 10.853], [-5.203, -4.742, 11.384], [-8.498, -6.631, 11.243], [-5.209, -0.881, 11.435], [-0.708, -0.847, 11.504], [-3.883, -2.806, 11.778], [-7.259, -8.537, 11.76], [-7.472, -4.61, 11.65], [-4.012, -6.661, 11.678], [-1.399, -2.74, 13.171], [-4.776, -8.517, 13.204], [-4.613, -4.671, 13.474], [-8.0, -6.615, 13.41], [-4.591, -0.852, 13.51], [-6.905, -8.497, 14.072], [-3.491, -6.647, 13.914], [-6.884, -4.653, 13.878], [-3.513, -2.78, 14.076], [-0.131, -0.853, 13.789], [-2.363, -4.704, 14.716], [-5.818, -2.75, 14.716], [-2.336, -0.854, 14.707], [-9.191, -8.534, 14.716], [-5.761, -6.593, 14.738], [-6.89, -8.468, 16.338], [-3.515, -6.592, 16.258], [-6.904, -4.648, 16.247], [-3.512, -2.722, 16.342], [-0.134, -0.838, 16.204], [-2.364, -0.816, 16.998], [-9.173, -8.511, 16.986], [-5.748, -6.539, 17.014], [-2.405, -4.67, 16.992], [-5.771, -2.746, 17.0], [-8.027, -6.588, 17.676], [-4.631, -4.649, 17.809], [-1.254, -2.761, 17.668], [-4.632, -0.838, 17.743], [-4.627, -8.467, 17.723], [-2.35, -0.784, 19.271], [-9.102, -8.492, 19.262], [-5.708, -6.538, 19.298], [-2.421, -4.647, 19.288], [-5.708, -2.745, 19.292], [-1.248, -2.718, 19.936], [-4.594, -0.847, 20.085], [-4.575, -8.423, 20.05], [-8.012, -6.57, 19.954], [-4.62, -4.641, 20.238]]}}], "notes_on_the_results": {"notes": ["the search could add or remove atoms at the chemical potentials given, as if from a reservoir, and the interface energy includes what that gained; had the two crystals been their only source, with pure elements left over, the same cells would give 1.54 J/m², or less if those elements reacted in turn"]}, "run_times": ["structure search with the learned potential PET-MAD, 2 runs (160 to 170 atoms): 769 to 1,460 s each on 16 vCPUs (AMD EPYC).", "r²SCAN relaxation in our DFT code, 2 runs (160 to 170 atoms): 278 to 392 s each on 16 vCPUs (AMD EPYC, Intel Xeon).", "r²SCAN single point in our DFT code (160 atoms): 1,009 s on 16 vCPUs (AMD EPYC).", "r²SCAN single point in our DFT code (170 atoms): 255 s on 16 vCPUs (AMD EPYC)."]}